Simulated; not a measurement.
{"formula": "C6H12N2O8", "space_group": "P2_1/c", "property": "orbital make-up of the electronic states", "method": {"name": "r²SCAN+rVV10, with Löwdin's projections of the states", "program": "our DFT code", "known_error": "In our tests on 61 crystals, our DFT code and VASP agreed within 0.05 eV on a centre and 1 point on a share nine times in ten, but another choice of orbitals often changes a share by 10 to 60% of itself, and typically moves a centre by 0.1 eV, or by 0.3 for an early metal's d and 0.7 for a metal's p."}, "notes": ["Our DFT code projects the states on free atoms' orbitals, made orthogonal by Löwdin's method, and our own script averages over energy, so counts and shares are approximate.", "A shell's centre is the mean energy of the middle 80% of its filled states, over all its element's atoms, and its marks are the means around their 10% and 90% points. Its count includes its share of the bonds, so a formally empty shell has one too.", "What a shell has below the lowest energy that is counted, as in the 2s bands of N, O and F, is left out, so its count can be short.", "Energies are from the valence-band top, and states are counted down to −12 eV. A shell may have gaps between its marks, so its centre is a mean and needn't be a level. Weight in a distant band can pull a mark far out, and the centre too.", "The shares of the highest filled and the lowest empty state are means over any states that are degenerate with them. Those within 0.3 eV can differ, since a flatter band nearby can outweigh that state.", "The rest of the states lies in shells that aren't named, such as most elements' outer s, or in no orbital, as between the atoms.", "The remaining notes are on the crystal's structure and ground state.", "In a crystal of molecules, the gap in r²SCAN+rVV10 was typically 35 to 45% narrower than by G₀W₀ in our tests."], "values": {"filled_shells": {"C 2p": {"electrons_per_atom": 2.1, "centre_eV": -5.58, "lower_mark_eV": -9.0, "upper_mark_eV": -2.7}, "H 1s": {"electrons_per_atom": 0.5, "centre_eV": -6.36, "lower_mark_eV": -9.1, "upper_mark_eV": -3.3}, "O 2p": {"electrons_per_atom": 4.7, "centre_eV": -3.24, "lower_mark_eV": -7.5, "upper_mark_eV": -0.6}, "N 2p": {"electrons_per_atom": 3.9, "centre_eV": -6.94, "lower_mark_eV": -8.6, "upper_mark_eV": -4.0}}, "shares_within_0.3_eV_of_the_valence_band_top_percent": {"O 2p": 84, "C 2p": 7, "N 2p": 3, "H 1s": 1, "the rest": 5}, "shares_within_0.3_eV_of_the_conduction_band_bottom_percent": {"C 2p": 47, "O 2p": 45, "H 1s": 1, "the rest": 6}, "shares_of_the_highest_filled_state_percent": {"O 2p": 81, "C 2p": 7, "N 2p": 4, "H 1s": 1, "the rest": 6}, "shares_of_the_lowest_empty_state_percent": {"C 2p": 47, "O 2p": 44, "H 1s": 2, "the rest": 7}}, "structure": {"cell": {"a": 4.835, "b": 9.661, "c": 11.328, "beta": 108.46}, "sites": [["C", "4e", 0.0099, 0.0983, 0.2036], ["C", "4e", 0.2541, 0.1716, 0.1737], ["C", "4e", 0.3983, 0.5415, 0.0282], ["H", "4e", 0.0017, 0.7471, 0.4955], ["H", "4e", 0.1307, 0.5521, 0.1515], ["H", "4e", 0.1745, 0.1004, 0.9909], ["H", "4e", 0.296, 0.2282, 0.7196], ["H", "4e", 0.3596, 0.25, 0.5246], ["H", "4e", 0.4493, 0.1079, 0.2084], ["O", "4e", 0.0238, 0.1151, 0.3191], ["O", "4e", 0.1751, 0.5294, 0.3733], ["O", "4e", 0.3071, 0.0243, 0.605], ["O", "4e", 0.3396, 0.6642, 0.9953], ["N", "4e", 0.1911, 0.1921, 0.039]], "relaxed_in": "r²SCAN+rVV10", "starting_structure": "a measured one from the Crystallography Open Database"}, "ground_state": {"method": "r²SCAN+rVV10", "program": "our DFT code", "energy_above_hull_meV_per_atom": 108, "magnetic_order": "none"}, "notes_on_the_results": {"notes": ["The remaining notes are on the crystal's structure and ground state.", "Its volume ends 5% smaller than in the measured structure from which it began. The calculation leaves out thermal and zero-point expansion."]}, "run_times": {"this_property": ["Our DFT code, r²SCAN+rVV10 single point with density of states (56 atoms, 45 k-points, 432-point k-mesh for the density of states): 85 s on 16 vCPUs (Intel Xeon)."]}}